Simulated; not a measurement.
{"formula": "PuSnBr6", "space_group": "C2/m", "property": "one free layer's structure and bands, and the energy to peel it off the crystal", "method": {"name": "r²SCAN+rVV10, with HSE06 for the gap that is marked so", "program": "dft", "known_error": "Layers with moments or a Hubbard U are all but untested against measurement, and in our tests of r²SCAN+rVV10 on others its exfoliation energies lay within the wide scatter of measurements for three crystals and 35% under the one measurement for a fourth, the gaps of 11 monolayers were on average a fifth narrower than tunnelling spectra give on a substrate (which itself narrows them), and the ionisation energies of three dichalcogenides were within 0.15 eV of the usual values on a substrate, so that with the narrow gaps their affinities came out 0.4 to 0.6 eV too large, while wide-gap BN's ionisation energy was 1.5 eV too small. Those tests were all without HSE06."}, "notes": ["The gap is called direct or indirect in the zone of the layer's magnetic cell.", "Here k is in the reciprocal vectors of the layer's cell.", "The f electrons may fill other orbitals in each run in HSE06, which isn't checked, so those gaps are less sure.", "The layer's values leave out spin–orbit coupling, which can narrow a gap by up to about 1 eV, and move its edges, where they have Pu states.", "The free layer keeps the order of spins that it has within the crystal, and no other was tried.", "With f moments and little or no gap, the free layer can settle with other f orbitals filled than the crystal has, which isn't checked directly, and which probably made an exfoliation energy about 75% too large in one test.", "The shortest contact between the crystal's layers is Br–Br.", "The layer was relaxed with about 14 Å of vacuum between its images, keeping its symmetry, and wasn't tested for distortions or unstable vibrations. Its cell is converged to about 0.3% by its stress, with any steps made between relaxations in fixed cells.", "The space group and the ground state are the bulk crystal's, as are the sizes of the errors in the later notes, though their warnings about the method hold for the layer too.", "The remaining notes are on the crystal's structure and ground state.", "A partly filled 5f shell has several states in r²SCAN, and a calculation can end in one that is up to 0.1 eV per atom above the lowest, with another gap and another ranking of the magnetic orders.", "r²SCAN puts the filled 5f levels of plutonium too high and the empty ones too low, so the real gap may be much wider than r²SCAN's, as it was by 1.5 to 2 eV in our tests of three dioxides.", "The ground state's band edges weren't searched for again with spin–orbit coupling, so its gap with that may be too wide. The ground state's two gaps alone don't show whether spin–orbit coupling has inverted the bands.", "r²SCAN+rVV10 can choose the wrong magnetic order, or give one to a crystal that really has none."], "caution": "Some of these results are doubtful; see the notes after them.", "values": {"exfoliation_energy_meV_per_Å2": 12.2, "exfoliation_energy_meV_per_atom": 73, "layer_band_gap_eV": 0.15, "layer_gap_is_direct": null, "layer_least_direct_gap_eV": 0.17, "layer_least_direct_gap_at": "k = (0.5, −0.5)", "layer_band_gap_hse06_eV": 0.48, "layer_ionisation_energy_eV": 6.49, "layer_electron_affinity_eV": 6.34, "layer_magnetic_order": "antiferromagnetic", "layer_thickness_between_outermost_nuclei_Å": 3.81, "layer_strain_when_freed_percent": {"least": -0.3, "greatest": 0.2}, "layer_spacing_in_the_crystal_Å": 5.75, "shortest_contact_between_layers_Å": 3.86}, "structure": {"free_layer": {"layer_group_in_its_standard_setting": "p112/m", "cell": {"a": 7.073, "b": 27.056, "gamma": 91.86}, "columns": ["element", "x", "y", "height_Å", "moment_within_its_sphere_μB"], "atoms": [["Pu", 0.0, 0.0, 0.0, 4.21], ["Pu", 0.25, 0.75, 0.0, -4.21], ["Pu", 0.5, 0.5, 0.0, -4.21], ["Pu", 0.75, 0.25, 0.0, 4.21], ["Sn", 0.125, 0.375, 0.0, 0.0], ["Sn", 0.375, 0.125, 0.0, -0.05], ["Sn", 0.625, 0.875, 0.0, 0.0], ["Sn", 0.875, 0.625, 0.0, 0.05], ["Br", 0.0709, 0.6896, -1.904, 0.05], ["Br", 0.1791, 0.0604, -1.904, -0.05], ["Br", 0.3209, 0.4396, -1.904, 0.04], ["Br", 0.4291, 0.8104, -1.904, 0.04], ["Br", 0.5709, 0.1896, -1.904, -0.05], ["Br", 0.6791, 0.5604, -1.904, 0.05], ["Br", 0.8209, 0.9396, -1.904, -0.04], ["Br", 0.9291, 0.3104, -1.904, -0.04], ["Br", 0.0567, 0.1896, 0.0, -0.06], ["Br", 0.1933, 0.5604, 0.0, 0.06], ["Br", 0.3067, 0.9396, 0.0, -0.04], ["Br", 0.4433, 0.3104, 0.0, -0.04], ["Br", 0.5567, 0.6896, 0.0, 0.06], ["Br", 0.6933, 0.0604, 0.0, -0.06], ["Br", 0.8067, 0.4396, 0.0, 0.04], ["Br", 0.9433, 0.8104, 0.0, 0.04], ["Br", 0.0709, 0.6896, 1.904, 0.05], ["Br", 0.1791, 0.0604, 1.904, -0.05], ["Br", 0.3209, 0.4396, 1.904, 0.04], ["Br", 0.4291, 0.8104, 1.904, 0.04], ["Br", 0.5709, 0.1896, 1.904, -0.05], ["Br", 0.6791, 0.5604, 1.904, 0.05], ["Br", 0.8209, 0.9396, 1.904, -0.04], ["Br", 0.9291, 0.3104, 1.904, -0.04]], "relaxed_in": "r²SCAN+rVV10"}, "bulk_crystal": {"cell": {"a": 7.084, "b": 11.505, "c": 7.036, "beta": 106.21}, "sites": [["Pu", "2a", 0, 0, 0], ["Sn", "2d", 0, 0.5, 0.5], ["Br", "4i", 0.2563, 0, 0.7689], ["Br", "8j", 0.2329, 0.165, 0.2475]], "relaxed_in": "r²SCAN+rVV10", "starting_structure": "a calculated one from the Alexandria database"}}, "ground_state": {"method": "r²SCAN+rVV10", "program": "dft", "energy_above_hull_meV_per_atom": 82, "magnetic_order": "antiferromagnetic", "kind_of_order_is_decided_in_this_method": false}, "notes_on_the_results": {"notes": ["The layer's gap comes out indirect, with its valence top at Γ and its conduction bottom at k = (0.5, −0.5), but by under 0.1 eV, too little for the method to settle.", "In HSE06, by the DFT code, at the same positions and without spin–orbit coupling, the layer's gap is 0.48 eV. The crystal's gap in HSE06 is 0.51 eV.", "In the DFT code's r²SCAN+rVV10, the layer's gap is 0.44 eV with spin–orbit coupling and 0.31 eV without. These runs didn't find the layer's own gap again, even without the coupling. The gaps alone don't show whether it has inverted the bands. The edges weren't searched for, so the gap with it may be narrower. The run with the coupling was started with the spins along the layer's normal.", "A gap from a run that may have left the layer's own state isn't given as a value.", "The cell given is the layer's magnetic one, with 4 times the area of its chemical cell.", "The remaining notes are on the crystal's structure and ground state.", "The ground state's moments on plutonium are the spins alone, without the orbital moments that spin–orbit coupling brings. The real moments on plutonium, and their order, may be quite different, or they may vanish."]}, "run_times": {"this_property": ["r²SCAN+rVV10 single point, 5 runs (32 atoms, spin-polarised): from 8.1 min to 34 min (both of those: 70 k-points) on 16 vCPUs (Intel Xeon), summing to 87 min.", "r²SCAN+rVV10 single point, 2 runs (32 atoms, spin-polarised): 8.6 min (10 k-points, cell with vacuum) and 44 min (70 k-points) on 32 vCPUs (Intel Xeon).", "r²SCAN+rVV10 relaxation in a fixed cell, 6 runs (32 atoms, 10 k-points, spin-polarised, cell with vacuum): from 16 min (2 steps) to 34 min (8 steps) on 16 vCPUs (Intel Xeon), summing to 2.1 h.", "r²SCAN+rVV10 single point with band energies, 4 runs (32 atoms, 10 k-points, spin-polarised, cell with vacuum): from 5.5 min to 24 min (both of those: bands at 28 k-points) on 32 vCPUs (Intel Xeon), summing to 55 min.", "r²SCAN+rVV10 single point with band energies (32 atoms, 6 k-points, bands at 13 k-points, spin-polarised): 20 min on 16 vCPUs (Intel Xeon).", "HSE06 single point with band energies, 6 runs (32 atoms, spin-polarised): from 38 min (9 k-points, bands at 5 k-points) to 3.1 h (3 k-points, bands at 3 k-points, cell with vacuum) on 32 vCPUs (Intel Xeon), summing to 10 h.", "PBEsol+U single point, 2 runs (32 atoms, 2 k-points, spin-polarised, cell with vacuum): 46 to 73 s each on 16 vCPUs (Intel Xeon).", "PBEsol+U single point, 2 runs (32 atoms, 9 k-points, spin-polarised): 55 s to 1.8 min each on 4 vCPUs (Intel Xeon).", "PBEsol+U search for the lowest filling of the orbitals, 2 runs (32 atoms, spin-polarised, light settings): 5.5 min (2 k-points, cell with vacuum) and 6.9 min (9 k-points) on 16 vCPUs (Intel Xeon).", "r²SCAN+rVV10+SOC single point with band energies (32 atoms, 6 k-points, bands at 13 k-points): 47 min on 32 vCPUs (Intel Xeon).", "Together these used 470 vCPU-hours."]}}